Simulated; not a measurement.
{"series": "Sn through openings in monolayer 1H-WS₂", "what_changes": "the opening", "about": "These values are gathered from the members' own records, and the series may have further members that aren't given here. A pair of members is compared in the methods that have both. The methods disagree on it if two put it in opposite orders, each by more than any stated margin, and it's otherwise too close to tell if one is within that margin. Signs are counted likewise. A percentage is null where the mean size is within the margin. Agreement between methods doesn't show that they're right.", "quantities": [{"quantity": "the barrier for one neutral atom to pass through, from where it lands on the upper face (0 where it falls into the opening; a low one can hide a deep trap, as it leaves out the energy to get away), in eV", "methods_and_checks": ["Plane-wave PAW DFT in our DFT code, on a neutral, free-standing sheet. r²SCAN+rVV10 (in TaS₂ and NbS₂, rev-vdW-DF2) relaxed the minima and paths, which the learned potential PET-MAD-S 1.6 proposed, and the other functionals are single points at its structures. The barriers are unchecked, as we found no measured one for a metal's passage through a known opening. Against related measurements, mostly on supported sheets or bulk crystals, r²SCAN+rVV10 missed two of our marks. Taking a top under the free atom's energy plus 0.3 eV as passable, it gave 4 of 5 reported outcomes (3 of them inferred with DFT's help), but not the only one that was blocked, Au at bilayer silica. For K on graphene it gave a binding 46% (0.46 eV) stronger, and a height just over 7% lower, than those on graphite, against marks of 25% and 7%. It met our marks on 6 bond lengths in graphene's holes (1.2% off on average; 4 are EXAFS fits of N-doped carbon powders) and on adatoms' sites and magnetism (5 of 6 right, but not Co's site). The search can miss a lower path or minimum. A second one, with other random starts and twice the effort, moved 5 of 58 random cases' barriers by over 0.1 eV: one down by 0.4 eV (53%), and four up by 8 to 14%. Another learned potential led DFT to a barrier over 0.1 eV lower in 2 of 27 (by 4 to 5%), and to such a deeper minimum in 1 of 28 (by 7% of its binding). Cells about twice as large moved 10 barriers by 0.05 eV on average (1.5% of their mean, but 45% of the smallest), and their binding energies by up to 7%, though the cases that depend most on the k-mesh weren't among them. In 4 cases VASP, on the same structures, differed by up to 0.02 eV in the barrier (at most 8%) and up to 0.13 eV in the binding energy (29% of that one)."], "members": [{"member": "O in place of one S of the upper face", "note": "In r²SCAN+rVV10 the cell's moment is 2 μB at the upper landing and 0 at the top, so the barrier assumes that the spin changes freely on the way.", "r²SCAN+rVV10": 6.9, "HSE06+rVV10": 6.54, "rev-vdW-DF2": 6.79, "RPBE": 6.93}, {"member": "no defect", "note": "In r²SCAN+rVV10 the cell's moment is 2 μB at the upper landing and 0 at the top, so the barrier assumes that the spin changes freely on the way.", "r²SCAN+rVV10": 7.28, "HSE06+rVV10": 6.88, "rev-vdW-DF2": 7.25, "RPBE": 7.71}, {"member": "one S vacancy in the upper face", "note": "In r²SCAN+rVV10 the cell's moment is 2 μB at the upper landing and 0 at the top, so the barrier assumes that the spin changes freely on the way.", "r²SCAN+rVV10": 8.17, "HSE06+rVV10": 8.16, "rev-vdW-DF2": 8.05, "RPBE": 8.12}, {"member": "one W vacancy", "note": "A trap lies on the path, out of which the atom has to climb about 2.1 eV in r²SCAN+rVV10, more than the barrier from above. In r²SCAN+rVV10 the opening holds the atom 4.0 eV more tightly than the perfect sheet does, so getting away costs more than passing.", "r²SCAN+rVV10": 1.09, "HSE06+rVV10": 0.9, "rev-vdW-DF2": 1.04, "RPBE": 1.18}, {"member": "two S vacancies, one in each face and as close as they can be", "r²SCAN+rVV10": 4.41, "HSE06+rVV10": 4.1, "rev-vdW-DF2": 4.6, "RPBE": 4.94}, {"member": "two neighbouring S vacancies in the upper face", "note": "In r²SCAN+rVV10 the cell's moment is 2 μB at the upper landing and 0 at the top, so the barrier assumes that the spin changes freely on the way.", "r²SCAN+rVV10": 5.75, "HSE06+rVV10": 5.94, "rev-vdW-DF2": 5.6, "RPBE": 5.58}, {"member": "a vacancy of one W and three of its S neighbours (cut from the upper face)", "note": "In r²SCAN+rVV10 the opening holds the atom 2.2 eV more tightly than the perfect sheet does, so getting away costs more than passing.", "r²SCAN+rVV10": 0.65, "HSE06+rVV10": 0.52, "rev-vdW-DF2": 0.81, "RPBE": 0.84}, {"member": "two neighbouring empty S columns", "r²SCAN+rVV10": 3.34, "HSE06+rVV10": 2.95, "rev-vdW-DF2": 3.55, "RPBE": 3.97}, {"member": "a vacancy of one W and all its six S neighbours", "note": "From above the atom relaxes as far as it does from below, so no barrier was found on the way in. What holds it back is the depth of its minimum. In r²SCAN+rVV10 the opening holds the atom 6.8 eV more tightly than the perfect sheet does, so getting away costs more than passing. ", "r²SCAN+rVV10": 0.0}], "agreement": {"margin": 0.1, "all methods": {"on_each_member's_sign": {"agree": 8, "disagree": 0}, "on_each_pair's_order": {"agree": 28, "disagree": 0}}, "HSE06+rVV10 against r²SCAN+rVV10": {"on_each_member's_sign": {"agree": 8, "disagree": 0}, "on_each_pair's_order": {"agree": 28, "disagree": 0}, "mean_difference": -0.2, "mean_absolute_difference_as_percent_of_the_mean_size": 5.3, "mean_absolute_difference_in_changes_between_members_as_percent_of_their_mean_size": 7.2}, "rev-vdW-DF2 against r²SCAN+rVV10": {"on_each_member's_sign": {"agree": 8, "disagree": 0}, "on_each_pair's_order": {"agree": 28, "disagree": 0}, "mean_difference": 0.0125, "mean_absolute_difference_as_percent_of_the_mean_size": 2.7, "mean_absolute_difference_in_changes_between_members_as_percent_of_their_mean_size": 5.1}, "RPBE against r²SCAN+rVV10": {"on_each_member's_sign": {"agree": 8, "disagree": 0}, "on_each_pair's_order": {"agree": 28, "disagree": 0}, "mean_difference": 0.21, "mean_absolute_difference_as_percent_of_the_mean_size": 5.6, "mean_absolute_difference_in_changes_between_members_as_percent_of_their_mean_size": 10.2}}}, {"quantity": "the atom's binding energy in the deepest minimum that was found at the opening with the sheet's atoms in their places, from the free atom (positive where it binds), in eV", "methods_and_checks": ["Plane-wave PAW DFT in our DFT code, on a neutral, free-standing sheet. r²SCAN+rVV10 (in TaS₂ and NbS₂, rev-vdW-DF2) relaxed the minima and paths, which the learned potential PET-MAD-S 1.6 proposed, and the other functionals are single points at its structures. The barriers are unchecked, as we found no measured one for a metal's passage through a known opening. Against related measurements, mostly on supported sheets or bulk crystals, r²SCAN+rVV10 missed two of our marks. Taking a top under the free atom's energy plus 0.3 eV as passable, it gave 4 of 5 reported outcomes (3 of them inferred with DFT's help), but not the only one that was blocked, Au at bilayer silica. For K on graphene it gave a binding 46% (0.46 eV) stronger, and a height just over 7% lower, than those on graphite, against marks of 25% and 7%. It met our marks on 6 bond lengths in graphene's holes (1.2% off on average; 4 are EXAFS fits of N-doped carbon powders) and on adatoms' sites and magnetism (5 of 6 right, but not Co's site). The search can miss a lower path or minimum. A second one, with other random starts and twice the effort, moved 5 of 58 random cases' barriers by over 0.1 eV: one down by 0.4 eV (53%), and four up by 8 to 14%. Another learned potential led DFT to a barrier over 0.1 eV lower in 2 of 27 (by 4 to 5%), and to such a deeper minimum in 1 of 28 (by 7% of its binding). Cells about twice as large moved 10 barriers by 0.05 eV on average (1.5% of their mean, but 45% of the smallest), and their binding energies by up to 7%, though the cases that depend most on the k-mesh weren't among them. In 4 cases VASP, on the same structures, differed by up to 0.02 eV in the barrier (at most 8%) and up to 0.13 eV in the binding energy (29% of that one)."], "members": [{"member": "O in place of one S of the upper face", "r²SCAN+rVV10": 1.06, "HSE06+rVV10": 1.03, "rev-vdW-DF2": 1.1, "RPBE": 0.33}, {"member": "no defect", "r²SCAN+rVV10": 1.01, "HSE06+rVV10": 0.99, "rev-vdW-DF2": 1.03, "RPBE": 0.47}, {"member": "one S vacancy in the upper face", "r²SCAN+rVV10": 3.09, "HSE06+rVV10": 3.39, "rev-vdW-DF2": 2.99, "RPBE": 2.13}, {"member": "one W vacancy", "r²SCAN+rVV10": 5.0, "HSE06+rVV10": 5.79, "rev-vdW-DF2": 4.43, "RPBE": 3.56}, {"member": "two S vacancies, one in each face and as close as they can be", "r²SCAN+rVV10": 2.79, "HSE06+rVV10": 3.08, "rev-vdW-DF2": 2.8, "RPBE": 1.94}, {"member": "two neighbouring S vacancies in the upper face", "r²SCAN+rVV10": 3.13, "HSE06+rVV10": 3.44, "rev-vdW-DF2": 3.03, "RPBE": 2.2}, {"member": "a vacancy of one W and three of its S neighbours (cut from the upper face)", "r²SCAN+rVV10": 3.23, "HSE06+rVV10": 3.39, "rev-vdW-DF2": 3.25, "RPBE": 2.48}, {"member": "two neighbouring empty S columns", "note": "In r²SCAN+rVV10 a minimum with an atom of the sheet out of its place lies 0.2 eV deeper.", "r²SCAN+rVV10": 3.41, "HSE06+rVV10": 3.73, "rev-vdW-DF2": 3.34, "RPBE": 2.5}, {"member": "a vacancy of one W and all its six S neighbours", "r²SCAN+rVV10": 7.82, "HSE06+rVV10": 8.09, "rev-vdW-DF2": 7.63, "RPBE": 6.88}], "agreement": {"margin": 0.1, "all methods": {"on_each_member's_sign": {"agree": 9, "disagree": 0}, "on_each_pair's_order": {"agree": 31, "disagree": 0, "too_close_to_tell": 5}}, "HSE06+rVV10 against r²SCAN+rVV10": {"on_each_member's_sign": {"agree": 9, "disagree": 0}, "on_each_pair's_order": {"agree": 32, "disagree": 0, "too_close_to_tell": 4}, "mean_difference": 0.266, "mean_absolute_difference_as_percent_of_the_mean_size": 8.2, "mean_absolute_difference_in_changes_between_members_as_percent_of_their_mean_size": 11.4}, "rev-vdW-DF2 against r²SCAN+rVV10": {"on_each_member's_sign": {"agree": 9, "disagree": 0}, "on_each_pair's_order": {"agree": 32, "disagree": 0, "too_close_to_tell": 4}, "mean_difference": -0.104, "mean_absolute_difference_as_percent_of_the_mean_size": 3.7, "mean_absolute_difference_in_changes_between_members_as_percent_of_their_mean_size": 8.5}, "RPBE against r²SCAN+rVV10": {"on_each_member's_sign": {"agree": 9, "disagree": 0}, "on_each_pair's_order": {"agree": 32, "disagree": 0, "too_close_to_tell": 4}, "mean_difference": -0.894, "mean_absolute_difference_as_percent_of_the_mean_size": 26.4, "mean_absolute_difference_in_changes_between_members_as_percent_of_their_mean_size": 11.7}}}]}